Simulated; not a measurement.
{"step": "H in the O vacancy → the vacancy + H on a nearby anion, in a cell of charge +1", "site": "a vacancy of O", "place": "6.6 Å into the amorphous InGaZnO₄ from interface 2, amorphous InGaZnO₄ over amorphous Al₂O₃", "stack": "amorphous Al₂O₃ on amorphous InGaZnO₄", "series": ["the reactions of one O vacancy (at O95, a vacancy of O) in a stack of amorphous Al₂O₃ on amorphous InGaZnO₄, by the reagent", "the step H in the O vacancy → the vacancy + H on a nearby anion, in a cell of charge +1, at the O vacancy of amorphous InGaZnO₄ in a stack of amorphous Al₂O₃ on amorphous InGaZnO₄, by its depth at interface 2, amorphous InGaZnO₄ over amorphous Al₂O₃", "H in the O vacancy → the vacancy + H on a nearby anion, in a cell of charge +1, at the vacancy that O95 leaves in a stack of amorphous Al₂O₃ on amorphous InGa₃Zn₂O₈, and in stacks made from the same glass, by the channel's share of In among In and Ga"], "model": "The clean cell has 270 atoms and is 11.0 × 11.0 Å in the plane. It repeats 14 Å of amorphous InGaZnO₄ and 11 Å of amorphous Al₂O₃, with no vacuum. The periodic stack has 14 Å of amorphous InGaZnO₄ and 11 Å of amorphous Al₂O₃, with two abrupt interfaces and no hydrogen. Both glasses were melted and quenched together, with walls to keep their cations from mixing, on the learned potential NEP89, and then annealed on the learned potential PET-MAD, while a restraint kept the layers from polarising along the normal. This one was chosen from 8 that r²SCAN relaxed, by their energies, gaps, built-in fields and odd coordinations. r²SCAN aged it by keeping whichever of 630 local disturbances lowered it, and relaxed its atoms and its period at a fixed area. The disorder of so small a cell leaves a built-in field of about 0.4 V/nm in the amorphous InGaZnO₄, in r²SCAN. It is one model of many possible local structures.", "method": "Plane-wave PAW DFT in our DFT code, with waves that fade out about a cutoff of 510 eV and end at 561, the one k-point (¼, ¼, ¼) and 0.01 eV of Gaussian smearing. A model of springs sketched routes for this step, with its possible partners and the sides from which they meet. A learned potential followed those, and proposed 4 routes. The meta-GGA r²SCAN took a single point at each one's top, and relaxed the ends of the lowest 1, with all atoms free in a fixed lattice. It ran a climbing-image nudged elastic band of five inner images on 1 of them. The screened hybrid HSE06 then relaxed that route's ends and band again. The values in the double range-separated hybrid HISS are single points on HSE06's structures. A charge's periodic images are removed by this study's own solution of Komsa and Pasquarello's model for layered dielectrics. A band edge is the bulk's in the same functional, lined up by the potential in its layer. Every functional's start, top and end were solved with a search for lower electronic states. This is one step at one site of one model, and another mechanism can be lower. The energies have no vibrations, tunnelling or temperature.", "known_errors": "Against 10 measured activation energies of H₂'s reaction with dangling bonds and of the H's loss, with zero-point terms, HSE06 was 0.35 eV off on average (16% of their size). That missed our marks, but beat predicting no change between like cases. The others' mean misses were: HISS 0.36 eV (17%), r²SCAN 0.39 eV (18%). At the Si and Ge of a channel, its barriers counted from H₂ in the gas were on average 0.33 eV too low (21%), and its energies to free an H atom 0.48 eV too high (18%). Some of the measured barriers count from H₂ dissolved in the oxide, which could move that first error by 0.1 eV (6%) either way. Those are all in Si, SiGe, SiC or SiO₂, and no other material's, passivant's or step's energy was checked. In 162 cases drawn at random, a wider search from another seed found a top over 0.1 eV lower in r²SCAN for 11, by up to 1.05 eV (65% of its barrier). In 124 cases, VASP's r²SCAN barrier on the same structures differed by 0.01 eV on average (0.9%).", "conventions": "The reaction energy is the end's less the start's. Each is this route's own local minimum, with the reactants or the products side by side, and their lowest form can lie well under it. Atoms keep their numbers in the clean stack, but for added ones and the site's own H, which follow those, and z runs across the layers. Each near atom is given in one periodic image, so a bond may cross the cell's edge. An IAO charge is an atom's charge in our DFT code's intrinsic atomic orbitals. This thin cell's gap is wider than the bulk's, so it can hold a carrier on atoms that it would leave in a thick layer.", "bonds_in_HSE06": {"broken": ["Ga17–O242", "In23–H271", "In37–O140", "Zn60–H271"], "formed": ["Ga17–O238", "In23–Zn60", "In23–O140", "Zn57–O242", "O140–H271"]}, "barrier_eV": {"HSE06": 1.6, "HISS": 1.95, "r²SCAN": 1.54}, "reverse_barrier_eV": {"HSE06": 1.47, "HISS": 1.51, "r²SCAN": 1.35}, "reaction_energy_eV": {"HSE06": 0.13, "HISS": 0.43, "r²SCAN": 0.19}, "agreement_of_the_functionals": {"spread_of_the_barrier": "0.41 eV, or 26% of HSE06's barrier", "all_give_the_reaction_energy_one_sign": true}, "paths": {"HSE06": {"distance_along_it_angstrom": [0.0, 0.83, 1.57, 2.45, 3.38, 4.23, 5.18], "uncorrected_energy_eV": [0.0, 0.05, 0.5, 0.69, 1.6, 0.45, 0.14], "lengths_angstrom": {"Ga17–O238": [2.74, 2.8, 2.3, 2.02, 2.0, 2.0, 2.0], "Ga17–O242": [1.85, 1.9, 2.43, 3.13, 3.37, 3.46, 3.24], "In23–Zn60": [3.31, 3.34, 3.4, 3.33, 3.11, 2.92, 2.77], "In23–O140": [3.12, 2.3, 2.16, 2.1, 2.17, 2.26, 2.33], "In23–H271": [1.9, 1.9, 1.93, 2.01, 2.16, 2.5, 2.75], "In37–O140": [2.17, 2.55, 2.91, 3.21, 3.3, 3.31, 3.18], "Zn57–O242": [2.64, 2.34, 2.13, 1.99, 1.97, 1.97, 1.98], "Zn60–H271": [1.66, 1.62, 1.59, 1.56, 1.85, 2.6, 3.19], "O140–H271": [3.1, 2.85, 2.75, 2.33, 1.38, 0.97, 0.97]}}, "r²SCAN": {"distance_along_it_angstrom": [0.0, 0.77, 1.48, 2.41, 3.16, 4.13, 5.01], "uncorrected_energy_eV": [0.0, 0.09, 0.54, 0.79, 1.53, 0.44, 0.19], "lengths_angstrom": {"Ga17–O238": [2.73, 2.69, 2.14, 2.01, 2.0, 2.0, 2.0], "Ga17–O242": [1.86, 1.93, 2.68, 3.22, 3.4, 3.47, 3.23], "In23–Zn60": [3.3, 3.35, 3.4, 3.3, 3.14, 2.96, 2.77], "In23–O140": [3.05, 2.32, 2.17, 2.11, 2.17, 2.24, 2.32], "In23–H271": [1.91, 1.91, 1.94, 2.06, 2.2, 2.57, 2.76], "In37–O140": [2.19, 2.57, 2.84, 3.2, 3.28, 3.27, 3.14], "Zn57–O242": [2.63, 2.37, 2.09, 2.0, 1.98, 1.97, 1.99], "Zn60–H271": [1.64, 1.6, 1.58, 1.55, 1.82, 2.7, 3.17], "O140–H271": [3.09, 2.86, 2.72, 2.18, 1.39, 0.97, 0.98]}}}, "hydrogen's_vibrations_in_r²SCAN": {"moving_atoms_with_all_others_held": ["H271"], "harmonic_modes_per_cm": {"start": [664, 806, 1646], "top": ["1297i", 862, 1053], "end": [800, 908, 3437]}, "zero_point_energy_to_add_eV": {"barrier": {"H": -0.074, "D": -0.053}, "reverse_barrier": {"H": -0.2, "D": -0.142}, "reaction_energy": {"H": 0.126, "D": 0.089}}}, "rates": {"about": "Estimates as (kT/h) exp(−barrier/kT), with any zero-point term above, and with no entropy or tunnelling. They are for atoms that already lie as at that end, so the supply of a reactant isn't in them. A barrier under 0.15 eV has none, nor has a path with no top between its ends, or an end that is held or that lies over a dip. The isotope ratio is from the harmonic partition functions of the modes above. An error of 0.1 eV is a factor of 18 at 125 °C, and of 6 at 400 °C.", "forward at 125 °C": {"log10_per_second": {"HSE06": -6.4, "HISS": -10.8, "r²SCAN": -5.6}, "spread_in_decades": 5.2, "rate_over_that_with_D_for_every_moving_H": 2.0}, "forward at 400 °C": {"log10_per_second": {"HSE06": 1.7, "HISS": -0.9, "r²SCAN": 2.2}, "spread_in_decades": 3.1, "rate_over_that_with_D_for_every_moving_H": 1.7}, "reverse at 125 °C": {"log10_per_second": {"HSE06": -3.2, "HISS": -3.7, "r²SCAN": -1.6}, "spread_in_decades": 2.1, "rate_over_that_with_D_for_every_moving_H": 5.7}, "reverse at 400 °C": {"log10_per_second": {"HSE06": 3.6, "HISS": 3.3, "r²SCAN": 4.5}, "spread_in_decades": 1.2, "rate_over_that_with_D_for_every_moving_H": 2.8}}, "electrons_in_HSE06": {"gap of amorphous InGaZnO₄, eV": 2.62, "start": {"iao_charges": {"H271": -0.35, "Ga17": 1.01, "Ga13": 1.05, "Zn60": 1.49, "In23": 1.1, "O140": -0.98}}, "top": {"iao_charges": {"H271": 0.01, "Ga17": 1.01, "Ga13": 1.01, "Zn60": 1.24, "In23": 1.04, "O140": -0.92}, "localised orbitals over the valence edge of amorphous InGaZnO₄": [{"eV": 1.37, "spin": "both", "filling": 1.0, "largest_shares": {"H271": 0.21, "Zn60": 0.17, "O140": 0.17, "O258": 0.05}}]}, "end": {"iao_charges": {"H271": 0.38, "Ga17": 0.98, "Ga13": 0.99, "Zn60": 1.27, "In23": 0.67, "O140": -0.84}, "localised orbitals over the valence edge of amorphous InGaZnO₄": [{"eV": 1.44, "spin": "both", "filling": 1.0, "largest_shares": {"Zn60": 0.25, "In23": 0.18, "O258": 0.12, "O232": 0.07}}]}}, "ends_in_HSE06": {"start": [{"atom": "H271", "bonds_angstrom": {"Zn60": 1.66, "In23": 1.896}, "bond_angles_degrees": [136.7]}, {"atom": "Ga17", "bonds_angstrom": {"O64": 1.815, "O243": 1.816, "O242": 1.855, "O131": 1.889}, "bond_angles_degrees": [92.0, 100.6, 102.2, 108.4, 109.8, 138.8]}, {"atom": "Ga13", "bonds_angstrom": {"O258": 1.832, "O245": 1.836, "O129": 1.851, "O85": 1.876}, "bond_angles_degrees": [98.5, 100.3, 100.8, 104.1, 115.9, 133.3]}, {"atom": "Zn60", "bonds_angstrom": {"H271": 1.66, "O263": 1.942, "O64": 1.961, "O126": 2.029}, "bond_angles_degrees": [84.8, 97.7, 114.5, 117.3, 118.5, 125.9]}, {"atom": "In23", "bonds_angstrom": {"H271": 1.896, "O258": 2.036, "O127": 2.112, "O227": 2.186, "O232": 2.235}}, {"atom": "O140", "bonds_angstrom": {"Zn57": 1.912, "In30": 2.045, "In37": 2.175}, "bond_angles_degrees": [89.8, 123.7, 137.2]}], "end": [{"atom": "H271", "bonds_angstrom": {"O140": 0.971}}, {"atom": "Ga17", "bonds_angstrom": {"O243": 1.779, "O64": 1.78, "O131": 1.892, "O238": 2.002}, "bond_angles_degrees": [85.4, 93.3, 93.6, 104.7, 109.8, 151.7]}, {"atom": "Ga13", "bonds_angstrom": {"O258": 1.827, "O245": 1.851, "O129": 1.868, "O85": 1.901}, "bond_angles_degrees": [97.8, 98.2, 99.3, 102.1, 120.1, 133.4]}, {"atom": "Zn60", "bonds_angstrom": {"O263": 1.968, "O64": 2.118, "O126": 2.14, "In23": 2.767}, "bond_angles_degrees": [80.2, 97.1, 104.1, 108.1, 117.7, 144.6]}, {"atom": "In23", "bonds_angstrom": {"O258": 2.111, "O127": 2.304, "O140": 2.335, "O232": 2.351, "O227": 2.371, "Zn60": 2.767}}, {"atom": "O140", "bonds_angstrom": {"H271": 0.971, "Zn57": 2.157, "In30": 2.184, "In23": 2.335}, "bond_angles_degrees": [84.7, 105.1, 105.2, 114.1, 121.1, 125.4]}]}, "near_atoms_in_HSE06_angstrom": {"start": {"H271": [0.82, 0.14, -0.39], "O140": [-2.17, 0.65, 0.2], "Zn60": [1.84, -1.04, -0.96], "In23": [0.48, 1.97, -0.76], "O68": [-1.61, -2.19, -0.28], "O129": [1.22, -0.67, 2.37], "O232": [-0.59, 1.17, -2.55], "Zn57": [-2.45, 1.49, -1.49], "O258": [1.85, 2.22, 0.73], "Ga13": [2.18, 0.83, 1.87], "O126": [0.84, -1.45, -2.68], "In30": [-1.99, 1.22, 2.15], "Zn52": [-0.6, -2.63, -1.81], "O263": [2.17, -2.49, 0.29], "Ga16": [0.63, 0.21, -3.52], "O127": [-1.27, 3.12, -1.04], "O218": [-2.19, -0.67, 2.94], "O64": [3.79, -0.93, -1.07], "In37": [-3.39, -1.04, -0.45], "O238": [2.34, 0.83, -3.04], "O100": [-3.09, -0.34, -2.53], "O242": [-4.82, 0.82, -0.54], "O227": [1.03, 3.31, -2.4], "Ga17": [4.54, 0.69, -1.4], "O245": [3.84, 0.04, 1.71], "Ga4": [-0.79, 3.07, -3.03]}, "top, those over 0.1 Å from the start": {"H271": [0.0, 0.0, 0.0], "O140": [-1.08, 0.79, 0.33], "Zn60": [1.49, -0.91, -0.62], "In23": [0.41, 2.01, -0.68], "O68": [-1.72, -2.15, -0.26], "Zn57": [-2.35, 1.31, -1.21], "O258": [1.92, 2.16, 0.68], "In30": [-1.91, 1.29, 2.18], "O263": [2.07, -2.53, 0.35], "O127": [-1.42, 3.13, -1.08], "O218": [-2.22, -0.66, 2.78], "O64": [3.52, -0.83, -0.91], "In37": [-3.56, -1.21, -0.55], "O242": [-4.06, 0.91, -0.32], "O227": [0.92, 3.31, -2.38], "Ga17": [3.85, 0.73, -1.66], "Ga4": [-0.94, 3.05, -2.99]}, "end, those over 0.1 Å from the start": {"H271": [-1.2, -0.16, 0.53], "O140": [-1.36, 0.79, 0.49], "Zn60": [1.65, -0.84, -0.74], "In23": [0.48, 1.67, -0.64], "O68": [-1.67, -2.04, -0.23], "O232": [-0.72, 1.08, -2.58], "Zn57": [-2.47, 1.43, -1.25], "O258": [1.78, 2.34, 0.88], "In30": [-1.99, 1.35, 2.5], "O263": [2.06, -2.45, 0.3], "O127": [-1.34, 3.03, -1.01], "O218": [-2.22, -0.66, 2.83], "In37": [-3.6, -1.19, -0.59], "O242": [-4.18, 0.91, -0.39], "O227": [0.94, 3.24, -2.37], "Ga17": [3.88, 0.71, -1.72], "Ga4": [-0.88, 2.99, -2.94]}}, "run_times": ["r²SCAN relaxation in our DFT code (270 atoms): 71 s on 16 vCPUs (AMD EPYC).", "r²SCAN single point with a search for lower states in our DFT code, 4 runs (270 atoms): 135 to 244 s each on 16 vCPUs (AMD EPYC).", "sketches of the reaction's routes from a model of springs: 5 s on 2 vCPUs (AMD EPYC).", "searches for saddles and their ends with a learned potential, and not DFT (270 atoms): 83 s on one shared H100.", "r²SCAN single point in our DFT code, 4 runs (270 atoms): 47 to 162 s each on 16 vCPUs (AMD EPYC, Intel Xeon).", "r²SCAN relaxation of a reaction's end in our DFT code, 2 runs (270 atoms): 119 to 291 s each on 16 vCPUs (AMD EPYC, Intel Xeon).", "r²SCAN elastic band in our DFT code (270 atoms): 965 s on 16 vCPUs (AMD EPYC).", "HSE06 relaxation in our DFT code (270 atoms): 19 s on one H200.", "HSE06 single point with a search for lower states in our DFT code, 4 runs (270 atoms): 35 to 43 s each on one H200.", "HSE06 relaxation of a reaction's end in our DFT code, 2 runs (270 atoms): 20 to 26 s each on one H200.", "HSE06 elastic band in our DFT code (270 atoms): 93 s on one H200.", "HISS single point with a search for lower states in our DFT code, 3 runs (270 atoms): 50 to 75 s each on one H200.", "HISS single point with a search for lower states in our DFT code (270 atoms): 63 s on one H100.", "r²SCAN displacements of hydrogen in our DFT code, 3 runs (270 atoms): 200 to 263 s each on 16 vCPUs (AMD EPYC)."]}